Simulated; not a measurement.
{"formula": "ScCuSi2", "space_group": "Cmcm", "property": "optical response and colour of a metal", "method": {"name": "r²SCAN", "program": "dft", "known_error": "In our tests on 21 metals, its reflectance near 633 nm missed the measured one by 4 percentage points in the median, but by 19 to 28 in copper, TiN and AuAl₂, and in an earlier test by 38 in VN."}, "notes": ["The spectrum is that of independent particles, without local fields or spin–orbit coupling. The free electrons' damping isn't calculated, but taken as 0.1 eV. The transitions between bands are smeared by 0.1 eV, and their lifetimes, which would smooth peaks and dips, are left out.", "A reflectance is a flat surface's at normal incidence, and the colour is that of its mirror reflection in daylight. They and ε are means over polarisations. The film is free-standing and has that mean ε, and the sunlight is AM1.5G. The sphere is far smaller than the wavelength, and a value for a range is a mean over photon energy.", "r²SCAN puts the filled d bands of Cu too high, so any transitions from them begin too low, in a true metal by some tenths of an eV.", "The lowest plasmon is taken as the first energy at which ε₁ rises through zero with an ε₂ under 2, or under 5 if that zero is sharp. The strongest peak of energy loss can lie far higher. Over 8 eV ε₁ often grazes zero, so the plasmon can be many eV wide, and another zero could have counted. Its energy hasn't been tested against measurement."], "structure": {"cell": {"a": 3.77, "b": 16.708, "c": 3.906}, "sites": [["Sc", "4c", 0, 0.0989, 0.25], ["Cu", "4c", 0, 0.7484, 0.25], ["Si", "4c", 0, 0.3296, 0.25], ["Si", "4c", 0, 0.465, 0.25]], "relaxed_in": "r²SCAN", "starting_structure": "a calculated one from the Alexandria database"}, "values": {"unscreened_plasma_energy_of_free_electrons_eV": 3.53, "least_unscreened_plasma_energy_over_polarisations_eV": 3.2, "polarisation_of_plasmon_and_onset": "along c", "lowest_plasmon_eV": 17.32, "interband_onset_eV": null, "reflectance_percent": {"450 nm": 54, "550 nm": 56, "633 nm": 56, "650 nm": 57}, "permittivity_at_633_nm": {"ε1": -1.5, "ε2": 21}, "interband_ε2": {"0.5 eV": 61, "0.75 eV": 50, "1 eV": 44, "1.25 eV": 39, "1.5 eV": 32, "2 eV": 20, "3 eV": 15, "5 eV": 9.2}, "plasmonic_quality_−ε1/ε2_at_633_nm": 0.07, "colour_CIELAB": {"L*": 79, "a*": -1, "b*": 1, "C*": 1}, "sunlight_absorbed_by_an_opaque_piece_percent": 40, "daylight_through_a_10_nm_film_percent": 21, "width_of_hyperbolic_range_eV": 0.0, "absorption_of_a_small_sphere_in_water_um2_per_um3": {"400 to 700 nm": 14, "700 to 1350 nm": 4.3}, "mean_interband_ε2_from_800_to_2500_nm": 45}, "ground_state": {"method": "r²SCAN", "program": "dft", "energy_above_hull_meV_per_atom": 74, "magnetic_order": "none"}, "notes_on_the_results": {"notes": ["The free electrons' plasma energy is 3.53 eV (3.6 along a, 3.2 along b and 3.8 along c). The plasmon is given for light polarised along c, where the crystal conducts best. That polarisation's ε₁ first rises through zero at 0.79 eV, but with an ε₂ of 58 that is too damped to count as a plasmon. The lowest zero that is sharp, or has little loss, is the plasmon at 17.32 eV.", "For light polarised along c, the ε₂ of the transitions between bands is already over 1 at 0.3 eV, the lowest energy that is looked at, so no onset is given. A clear window, in which it stays under 1 just above the plasmon, is looked for only where the plasmon lies under 5 eV.", "At 633 nm, by axis, ε is −4.3 + 20i along a, 4.0 + 19i along b and −4.3 + 23i along c. Depending on the polarisation, it reflects 58% along a, 50% along b and 60% along c, a contrast of 10 points.", "The absorption of a small sphere of it in water has no strong, clear peak between 0.5 and 5 eV, but rises to 53 μm² per μm³ by 5 eV. The sphere's plasmon needs ε₁ near −3.5 and a small ε₂.", "From 4.63 eV to 5.66 eV, ε₁ is negative for one polarisation and positive for another, and that is the widest of several such stretches. But to count as hyperbolic it has to be larger in size than ε₂ in both, and no such range is 0.05 eV wide. Within that stretch it comes nearest at 5.44 eV, where ε is 2.0 + 8.8i along a, −2.9 + 12i along b and −1.7 + 9.7i along c."]}, "run_times": {"this_property": ["r²SCAN single point with independent-particle optics (8 atoms, 560 k-points, 280-point k-mesh for the optics, 87 bands, k·p interpolation between the k-points): 55 s on 4 vCPUs (AMD EPYC)."]}}